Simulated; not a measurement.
{"formula": "CdBe4Te5", "space_group": "I-4m2", "property": "shifts of the vibrations at Γ with pressure", "method": {"name": "harmonic modes at Γ, from force constants by displacements in r²SCAN+rVV10, in cells with 2% less and more volume, with the shape and atoms relaxed", "program": "The DFT code, with our own scripts for the modes and their slopes", "known_error": "In our tests on 14 insulators without moments, half of 62 measured slopes, all under 10 cm⁻¹ per GPa, were met within 0.4, and nine in ten within 1.1."}, "notes": ["A Grüneisen parameter is −d ln ν/d ln V, and a slope is that times the frequency over the bulk modulus, both at zero pressure and 0 K.", "Under 50 cm⁻¹ neither a Grüneisen parameter nor a slope counts as a value, since a small error in the forces can change them much.", "In our tests, two codes' Grüneisen parameters differed by up to 0.15 for lines above 170 cm⁻¹, and mostly by up to 0.4 for those from 90 to 150, and none under 90 was compared. For a line near 90 cm⁻¹ that pressure softens fast, they were −5.9 and −4.4.", "Polar modes are taken at their transverse frequencies.", "The values leave out spin–orbit coupling.", "The remaining notes are on the crystal's structure and ground state.", "The gap in r²SCAN+rVV10 is typically 20 to 30% too narrow, by our tests.", "With spin–orbit coupling a gap in r²SCAN+rVV10 is usually too narrow, so it needn't be nearer the real one than the gap without."], "values": {"highest_mode_slope_cm-1_per_GPa": 9.6, "highest_mode_gruneisen_parameter": 1.04, "least_gruneisen_parameter_of_modes_from_50_cm-1": 0.0, "modes": [{"frequency_cm-1": 40, "symmetry": "E", "allowed_in": "Raman and infrared", "gruneisen_parameter": null, "slope_cm-1_per_GPa": null, "kinetic_energy_and_motion": "Te 60%, Cd 37%"}, {"frequency_cm-1": 60, "symmetry": "E", "allowed_in": "Raman and infrared", "gruneisen_parameter": 0.4, "slope_cm-1_per_GPa": 0.4, "kinetic_energy_and_motion": "Te 89%"}, {"frequency_cm-1": 81, "symmetry": "E", "allowed_in": "Raman and infrared", "gruneisen_parameter": 0.1, "slope_cm-1_per_GPa": 0.1, "kinetic_energy_and_motion": "Te 92%"}, {"frequency_cm-1": 86, "symmetry": "B2", "allowed_in": "Raman and infrared", "gruneisen_parameter": 1.2, "slope_cm-1_per_GPa": 1.8, "kinetic_energy_and_motion": "Te 75%, Cd 23%"}, {"frequency_cm-1": 93, "symmetry": "A1", "allowed_in": "Raman", "gruneisen_parameter": 1.2, "slope_cm-1_per_GPa": 2.0, "kinetic_energy_and_motion": "Te 96%"}, {"frequency_cm-1": 97, "symmetry": "E", "allowed_in": "Raman and infrared", "gruneisen_parameter": 0.0, "slope_cm-1_per_GPa": -0.1, "kinetic_energy_and_motion": "Te 95%"}, {"frequency_cm-1": 147, "symmetry": "B2", "allowed_in": "Raman and infrared", "gruneisen_parameter": 1.2, "slope_cm-1_per_GPa": 3.1, "kinetic_energy_and_motion": "Te 92%"}, {"frequency_cm-1": 148, "symmetry": "E", "allowed_in": "Raman and infrared", "gruneisen_parameter": 1.3, "slope_cm-1_per_GPa": 3.4, "kinetic_energy_and_motion": "Te 60%, Cd 40%"}, {"frequency_cm-1": 148, "symmetry": "A1", "allowed_in": "Raman", "gruneisen_parameter": 1.2, "slope_cm-1_per_GPa": 3.2, "kinetic_energy_and_motion": "Te 99%"}, {"frequency_cm-1": 186, "symmetry": "B2", "allowed_in": "Raman and infrared", "gruneisen_parameter": 1.36, "slope_cm-1_per_GPa": 4.5, "kinetic_energy_and_motion": "Cd 56%, Te 44%"}, {"frequency_cm-1": 396, "symmetry": "E", "allowed_in": "Raman and infrared", "gruneisen_parameter": 1.93, "slope_cm-1_per_GPa": 13.5, "kinetic_energy_and_motion": "Be 94%; stretches Be–Te"}, {"frequency_cm-1": 409, "symmetry": "E", "allowed_in": "Raman and infrared", "gruneisen_parameter": 1.88, "slope_cm-1_per_GPa": 13.6, "kinetic_energy_and_motion": "Be 95%; stretches Be–Te"}, {"frequency_cm-1": 424, "symmetry": "E", "allowed_in": "Raman and infrared", "gruneisen_parameter": 1.76, "slope_cm-1_per_GPa": 13.2, "kinetic_energy_and_motion": "Be 94%; stretches Be–Te"}, {"frequency_cm-1": 438, "symmetry": "E", "allowed_in": "Raman and infrared", "gruneisen_parameter": 1.62, "slope_cm-1_per_GPa": 12.6, "kinetic_energy_and_motion": "Be 94%; stretches Be–Te"}, {"frequency_cm-1": 456, "symmetry": "B2", "allowed_in": "Raman and infrared", "gruneisen_parameter": 1.29, "slope_cm-1_per_GPa": 10.4, "kinetic_energy_and_motion": "Be 94%; stretches Be–Te"}, {"frequency_cm-1": 491, "symmetry": "A1", "allowed_in": "Raman", "gruneisen_parameter": 1.03, "slope_cm-1_per_GPa": 9.0, "kinetic_energy_and_motion": "Be 96%; stretches Be–Te"}, {"frequency_cm-1": 504, "symmetry": "B2", "allowed_in": "Raman and infrared", "gruneisen_parameter": 1.04, "slope_cm-1_per_GPa": 9.2, "kinetic_energy_and_motion": "Be 98%; stretches Be–Te"}, {"frequency_cm-1": 518, "symmetry": "A1", "allowed_in": "Raman", "gruneisen_parameter": 1.04, "slope_cm-1_per_GPa": 9.6, "kinetic_energy_and_motion": "Be 99%; stretches Be–Te"}], "bulk_modulus_GPa": 57, "percent_change_of_axes_for_1_percent_of_volume": {"a": 0.36, "c": 0.29}}, "structure": {"cell": {"a": 4.074, "c": 29.612}, "sites": [["Cd", "2a", 0, 0, 0], ["Be", "4e", 0, 0, 0.2033], ["Be", "4e", 0, 0, 0.3905], ["Te", "2c", 0, 0.5, 0.25], ["Te", "4f", 0, 0.5, 0.0637], ["Te", "4f", 0, 0.5, 0.6565]], "relaxed_in": "r²SCAN+rVV10", "starting_structure": "a calculated one, made by putting other elements into a structure from the Materials Project or the Crystallography Open Database and relaxing it with the learned potential PET-OMat"}, "ground_state": {"method": "r²SCAN+rVV10", "program": "dft", "energy_above_hull_meV_per_atom": 34, "magnetic_order": "none"}, "notes_on_the_results": {"notes": ["A separate calculation of its harmonic spectrum, by frozen waves, found no imaginary mode at its own wavevectors."]}, "run_times": {"this_property": ["r²SCAN+rVV10 relaxation in a fixed cell, 5 runs (10 atoms, 243 k-points): from 9 s (2 steps) to 14 s (3 steps) on 16 vCPUs (AMD EPYC), summing to 59 s.", "r²SCAN+rVV10 finite-difference Γ-point phonons with their ground state, 3 runs (10 atoms, 81 k-points): 48 to 58 s each on 16 vCPUs (AMD EPYC), summing to 2.6 min.", "Together these used 58 vCPU-minutes."]}}